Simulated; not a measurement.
{"formula": "Gd3Y5O12", "space_group": "P1", "property": "Mössbauer parameters", "of": {"nucleus": "155Gd"}, "method": {"name": "r²SCAN", "program": "dft", "known_error": "In our tests its isomer shifts missed 17 measured ones by 0.02 mm/s on average, of a range of 0.7."}, "notes": ["The parameters are for atoms at rest. Velocities are for the γ ray of 86.5 keV. The coupling is eQVzz, for the ground level's tabulated quadrupole moment Q of +1270 mb (Stone, IAEA, INDC(NDS)-0833, 2021). A site's number counts its element's sites in the structure's order.", "The isomer shift is against a source in SmPd₃, from the density at the nucleus by a straight line that is fitted to the measured shifts of 17 sites. Thirteen of those sites are in closely related silicides, and none is in an oxide. In our tests on three metals, Vzz was 0.4 to 1.6 times the measured one.", "Spin–orbit coupling is left out, which can move the gradients at and beside Gd. In our tests it moved some heavy elements' by next to nothing, and Bi's in Bi₂Se₃ by over half.", "The gradients are those of the magnetic state, whose order, uneven filling of the orbitals or slight distortion can give a site a gradient or an asymmetry that the structure's symmetry forbids.", "The remaining notes are on the crystal's structure and ground state.", "The gap in r²SCAN is typically 20 to 30% too narrow, by our tests.", "r²SCAN can choose the wrong magnetic order, or give one to a crystal that really has none."], "caution": "The crystal's structure or ground state is in some doubt; see the notes after the results.", "structure": {"cell": {"a": 9.242, "b": 9.25, "c": 9.251, "alpha": 109.49, "beta": 109.4, "gamma": 109.46}, "sites": [["Gd", "1a", 0, 0, 0], ["Gd", "1a", 0.0315, 0.7498, 0.2182], ["Gd", "1a", 0.2193, 0.968, 0.6878], ["Gd", "1a", 0.2836, 0.4677, 0.2509], ["Gd", "1a", 0.5017, 0.9365, 0.4358], ["Gd", "1a", 0.7816, 0.4668, 0.7489], ["Y", "1a", 0.0005, 0.4988, 0.5008], ["Y", "1a", 0.2492, 0.219, 0.4696], ["Y", "1a", 0.2513, 0.7161, 0.967], ["Y", "1a", 0.4679, 0.6848, 0.7191], ["Y", "1a", 0.4998, 0.4355, 0.936], ["Y", "1a", 0.5346, 0.2509, 0.2185], ["Y", "1a", 0.7171, 0.9681, 0.1848], ["Y", "1a", 0.7506, 0.2182, 0.9693], ["Y", "1a", 0.7508, 0.7173, 0.4668], ["Y", "1a", 0.9677, 0.1849, 0.7171], ["O", "1a", 0.0135, 0.7483, 0.9559], ["O", "1a", 0.0193, 0.2598, 0.9973], ["O", "1a", 0.0234, 0.4458, 0.7276], ["O", "1a", 0.2085, 0.4463, 0.4598], ["O", "1a", 0.2198, 0.2313, 0.7098], ["O", "1a", 0.2404, 0.6764, 0.1947], ["O", "1a", 0.2615, 0.7568, 0.7401], ["O", "1a", 0.2848, 0.2071, 0.2322], ["O", "1a", 0.2928, 0.993, 0.4801], ["O", "1a", 0.479, 0.9878, 0.2031], ["O", "1a", 0.4826, 0.178, 0.9399], ["O", "1a", 0.4907, 0.6862, 0.9797], ["O", "1a", 0.5144, 0.4899, 0.198], ["O", "1a", 0.5178, 0.4565, 0.6966], ["O", "1a", 0.5252, 0.7288, 0.5132], ["O", "1a", 0.7109, 0.1861, 0.7007], ["O", "1a", 0.7158, 0.9476, 0.9265], ["O", "1a", 0.7397, 0.4783, 0.4969], ["O", "1a", 0.7634, 0.9573, 0.4358], ["O", "1a", 0.7785, 0.4862, 0.0097], ["O", "1a", 0.7939, 0.2497, 0.2393], ["O", "1a", 0.9784, 0.704, 0.4271], ["O", "1a", 0.9795, 0.9812, 0.2416], ["O", "1a", 0.9859, 0.9454, 0.7349]], "relaxed_in": "r²SCAN", "starting_structure": "a calculated one from the Materials Project"}, "values": {"sites": {"Gd1": {"isomer_shift_mm_per_s": 0.48, "quadrupole_coupling_mm_per_s": -6.55, "Vzz_1e21_V_per_m2": -14.9, "asymmetry": 0.57, "Vzz_axis": "at 46° to its shortest bond (to O)"}, "Gd2": {"isomer_shift_mm_per_s": 0.48, "quadrupole_coupling_mm_per_s": -5.88, "Vzz_1e21_V_per_m2": -13.4, "asymmetry": 0.6, "Vzz_axis": "at 47° to its shortest bond (to O)"}, "Gd3": {"isomer_shift_mm_per_s": 0.48, "quadrupole_coupling_mm_per_s": -6.28, "Vzz_1e21_V_per_m2": -14.3, "asymmetry": 0.51, "Vzz_axis": "at 45° to its shortest bond (to O)"}, "Gd4": {"isomer_shift_mm_per_s": 0.48, "quadrupole_coupling_mm_per_s": -5.77, "Vzz_1e21_V_per_m2": -13.1, "asymmetry": 0.58, "Vzz_axis": "at 45° to its shortest bond (to O)"}, "Gd5": {"isomer_shift_mm_per_s": 0.48, "quadrupole_coupling_mm_per_s": -6.57, "Vzz_1e21_V_per_m2": -14.9, "asymmetry": 0.57, "Vzz_axis": "at 44° to its shortest bond (to O)"}, "Gd6": {"isomer_shift_mm_per_s": 0.48, "quadrupole_coupling_mm_per_s": -6.25, "Vzz_1e21_V_per_m2": -14.2, "asymmetry": 0.5, "Vzz_axis": "at 46° to its shortest bond (to O)"}}, "mean_isomer_shift_mm_per_s": 0.48}, "ground_state": {"method": "r²SCAN", "program": "dft", "energy_above_hull_meV_per_atom": 1, "magnetic_order": "ferrimagnetic", "kind_of_order_is_decided_in_this_method": false}, "notes_on_the_results": {"notes": ["No hyperfine field is given, since in our tests at Eu and Gd its contact part was 3 to 8 times the whole measured field.", "The remaining notes are on the crystal's structure and ground state.", "The magnetic order is undecided, since the lowest states are too close to rank with confidence.", "The gap depends on the order: in r²SCAN and on the same k-points, another state, with opposed spins and no net moment, has a gap that is 0.06 eV wider."]}, "run_times": {"this_property": ["r²SCAN single point with electric field gradients (40 atoms, 4×4×4 k-mesh, spin-polarised): 3.6 min on 16 vCPUs (AMD EPYC)."]}}